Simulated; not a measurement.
{"material": "amorphous SiO₂/largely crystalline HfO₂ with an oxide layer of 50% Ce and 50% Yb, at 3.6×10¹⁴ cations/cm²", "family": "thinner and thicker dipole layers between amorphous silica and largely crystalline hafnia", "design": {"dopant": "Ce", "codopant": "Yb", "share": 50, "cations": 4}, "added_cations_1e14_per_cm2": {"Ce": 1.81, "Yb": 1.81}, "method": "Learned potentials made this structure. NEP89 quenched the two films, and PET-MAD relaxed them, and then, with every mass set to 25 u, melted the middle of the stack at 5000 K, held it at 3200 K for 4.5 ps, cooled it to 1400 K in 9 ps and then to 100 K, and relaxed it. r²SCAN in VASP at 420 eV (PAW, Γ point, dipole correction) then relaxed it for up to 12 steps, towards 0.12 eV/Å. Atoms tagged 0 stayed where the potentials put them, and those tagged 2 moved as one body. A threshold shift is the vacuum step of a blank, which is the same stack with a layer of HfO₂, less this stack's. The learned potential is poor for open 4f shells, so it melted Lu in place of Yb, and only the DFT relaxation tells the two apart. There Yb is trivalent, with its 4f electrons held in the core, so their levels are left out of the gap. Our DFT code has no PAW file of Eu, Gd or Yb with 4f in the core, so VASP calculated these cells. The undoped ones are our DFT code's. The blank's layer has as many cations as this one. What HSE06 adds to the blank is taken from a blank with eight. No cell was tested for whether bonds still join the silica to the hafnia.", "check_against_measurements": "At this dose the method failed its check. With La, Al and Y, mean shifts from the blank were 0.165 V off, where predicting no shift gives 0.166, though the three came out in the measured order. From the stack with no layer, which wasn't the check's zero, they were 0.05 V off. The measured values were interpolated or scaled from other doses, and the other elements and quantities are unchecked at this one. No measured shift was compared for Ce. No measured shift was compared for Yb.", "limits": "There is no silicon channel, gate metal or fixed charge, and the layer was put at the interface by hand. The potentials have no explicit long-range electrostatics. PET-MAD's energies favour large dipoles more than r²SCAN's do, so it probably exaggerates differences between layers. The slab's free faces can set its gap. The melt's height is fixed by an assumed volume for each oxide, which the added thickness mostly repeats.", "note": "This is one small glass. Its step scatters from glass to glass by 0.6 to 1.2 V, depending on the layer, so only the mean of many is a prediction. A state's shares are of its weight inside VASP's PAW spheres, and another division would give other shares.", "zero_of_the_shifts": "The blank only adds HfO₂ to HfO₂, which should shift nothing, yet its vacuum step lies 0.21 ± 0.05 V from that of the stack with no layer, for an unknown cause. So the zero of these shifts is unsure by about that much, and those from the blank were mostly more negative than the measured ones.", "threshold_shift_of_all_cells_V": {"mean": -0.228, "standard_error": 0.074, "cells": 122, "mean_from_the_stack_with_no_layer": -0.015}, "r2SCAN": {"vacuum_step_hafnia_less_silica_eV": -2.033, "slab_gap_eV": 1.362, "highest_filled_state_shares": {"Si": 0.0, "O": 0.91, "Hf": 0.07, "Ce": 0.01, "Yb": 0.01}, "lowest_empty_state_shares": {"Si": 0.0, "O": 0.01, "Hf": 0.0, "Ce": 0.98, "Yb": 0.0}, "threshold_shift_V": 0.699, "largest_force_left_eV_per_angstrom": 0.117, "dopants": {"Ce": {"effective_coordination_number": 4.65, "oxygen_bond_angstrom": 2.223, "share_of_its_oxygens_on_Si": 0.78, "share_of_its_oxygens_on_Hf": 0.33}, "Yb": {"effective_coordination_number": 4.41, "oxygen_bond_angstrom": 2.135, "share_of_its_oxygens_on_Si": 0.8, "share_of_its_oxygens_on_Hf": 0.4}}, "Si_O_Si_bridges": 37, "oxygens_on_one_Si": 23, "O_O_bonds": 0}, "structure_from_the_learned_potentials": {"cell_angstrom": [10.5, 10.5, 28.0], "elements": "Si O O Si Si O O O O Si O O O Si O Si O Si O O O O Si O Si Si Si Si O O Si O O O Si Si Si Si O O O O Si O O O Si O O O O O O O O Si O O O O O O O O O Si O Si O Si O Si O O O Hf O O Hf O Hf Hf Hf O O Hf Hf O Hf O O O Hf O Hf O O O O O Hf Hf O O Hf O Hf O O O O O O Hf Hf O O Hf O O O O O Hf O Hf O O O Hf O Hf O O O Hf Hf O O Hf O O O O O Ce Yb O O Yb O O O Ce O", "tags": "01111010111010101101110001110011001101001000010100111111110111100010000121221121212121122221121111212221221111211112212212112222221221121211212111111111111", "positions_angstrom": [[6.169, 8.598, 8.448], [0.111, 10.166, 12.305], [9.986, 3.203, 9.515], [9.398, 10.028, 11.108], [9.198, 0.713, 16.29], [3.147, 6.063, 6.688], [2.71, 3.135, 15.615], [7.966, 6.501, 5.945], [5.383, 8.074, 9.751], [0.274, 0.361, 13.823], [8.28, 9.968, 16.764], [3.481, 0.656, 8.108], [1.453, 6.046, 18.745], [1.668, 5.991, 7.379], [7.27, 7.797, 17.797], [1.436, 3.488, 6.079], [1.335, 7.241, 11.424], [0.816, 3.164, 12.8], [7.749, 8.847, 8.639], [0.554, 1.941, 13.829], [5.365, 1.21, 10.115], [2.186, 4.914, 10.705], [9.06, 3.06, 6.425], [9.16, 4.525, 7.07], [2.323, 1.757, 8.296], [9.374, 4.118, 10.691], [4.758, 3.742, 17.865], [1.21, 6.14, 10.318], [2.502, 4.258, 5.066], [5.231, 5.897, 5.288], [8.631, 7.744, 9.456], [7.786, 3.787, 10.749], [0.892, 1.212, 8.818], [1.892, 6.64, 8.858], [6.063, 7.449, 11.074], [0.465, 7.128, 15.856], [6.396, 6.218, 6.432], [4.87, 4.921, 12.507], [6.425, 4.864, 7.37], [9.197, 1.808, 7.458], [7.599, 5.717, 15.127], [5.918, 7.503, 7.288], [6.14, 3.351, 6.793], [2.119, 2.193, 6.744], [5.834, 2.175, 7.862], [2.974, 2.837, 9.32], [3.899, 4.96, 5.716], [8.037, 10.14, 11.905], [10.445, 3.09, 5.485], [4.702, 3.563, 6.044], [3.969, 5.395, 13.735], [3.32, 9.51, 11.742], [10.143, 5.552, 10.394], [1.871, 2.559, 11.716], [5.313, 6.091, 11.503], [2.827, 3.471, 10.784], [4.276, 3.678, 11.534], [9.204, 0.746, 10.035], [7.493, 2.953, 5.91], [1.913, 7.199, 14.835], [5.366, 0.437, 12.975], [9.71, 8.656, 10.284], [9.907, 3.573, 12.141], [9.209, 6.753, 8.276], [0.376, 6.528, 6.458], [5.028, 0.92, 8.527], [7.614, 7.121, 10.61], [9.854, 1.72, 8.941], [5.696, 10.062, 8.027], [9.309, 6.097, 6.828], [1.32, 4.409, 7.439], [4.57, 9.536, 12.713], [7.365, 10.108, 21.116], [3.903, 7.752, 17.114], [2.111, 2.373, 22.882], [5.615, 3.744, 21.406], [8.397, 2.14, 16.488], [9.196, 8.987, 19.337], [3.867, 6.328, 22.509], [1.372, 4.444, 13.56], [2.114, 3.743, 21.408], [3.554, 6.801, 18.772], [9.114, 8.994, 21.409], [5.407, 6.33, 19.294], [5.617, 5.182, 22.932], [7.405, 9.792, 18.609], [0.344, 7.803, 18.823], [7.363, 7.582, 20.925], [0.367, 6.329, 22.509], [0.362, 7.581, 20.924], [9.114, 7.624, 22.882], [3.808, 5.009, 17.594], [2.479, 5.012, 15.025], [5.616, 10.433, 22.932], [2.166, 1.855, 16.94], [3.804, 2.419, 18.083], [9.281, 3.38, 19.294], [8.654, 0.984, 18.881], [2.112, 7.623, 22.884], [9.82, 7.69, 14.835], [2.114, 8.993, 21.41], [7.366, 6.329, 22.508], [3.859, 7.581, 20.926], [5.449, 9.353, 19.315], [0.365, 1.08, 22.506], [0.364, 10.107, 21.118], [0.07, 1.634, 19.017], [1.136, 8.335, 16.859], [9.369, 0.278, 14.683], [9.363, 6.171, 19.461], [0.361, 2.331, 20.922], [6.862, 8.612, 14.875], [1.986, 0.948, 18.997], [10.223, 4.975, 18.062], [7.336, 6.227, 19.017], [9.114, 10.432, 22.932], [3.858, 2.331, 20.923], [2.922, 8.881, 15.891], [0.366, 4.858, 21.119], [2.115, 10.432, 22.933], [0.197, 0.872, 16.929], [5.612, 2.374, 22.878], [0.9, 3.176, 17.954], [7.448, 2.671, 18.384], [2.117, 5.181, 22.934], [3.865, 1.08, 22.507], [9.112, 2.374, 22.878], [3.865, 4.858, 21.119], [5.612, 7.624, 22.88], [9.115, 3.745, 21.406], [5.76, 3.699, 19.212], [7.365, 1.081, 22.505], [3.864, 10.107, 21.119], [7.986, 4.735, 17.743], [6.112, 1.032, 18.421], [5.614, 8.995, 21.408], [4.128, 0.447, 18.879], [7.36, 2.333, 20.922], [3.392, 0.093, 16.967], [8.046, 7.526, 15.846], [9.116, 5.183, 22.932], [5.894, 3.348, 16.751], [7.366, 4.86, 21.116], [2.196, 8.584, 19.334], [1.461, 10.041, 14.509], [7.264, 3.741, 14.975], [7.248, 10.276, 13.778], [5.818, 8.519, 12.274], [7.458, 2.013, 13.64], [1.885, 8.517, 12.858], [6.132, 4.096, 13.082], [9.773, 6.916, 17.172], [3.907, 8.95, 14.128], [6.466, 2.217, 11.626], [0.75, 5.45, 16.132]]}, "structure_after_r2SCAN": {"cell_angstrom": [10.5, 10.5, 28.0], "elements": "Si O O Si Si O O O O Si O O O Si O Si O Si O O O O Si O Si Si Si Si O O Si O O O Si Si Si Si O O O O Si O O O Si O O O O O O O O Si O O O O O O O O O Si O Si O Si O Si O O O Hf O O Hf O Hf Hf Hf O O Hf Hf O Hf O O O Hf O Hf O O O O O Hf Hf O O Hf O Hf O O O O O O Hf Hf O O Hf O O O O O Hf O Hf O O O Hf O Hf O O O Hf Hf O O Hf O O O O O Ce Yb O O Yb O O O Ce O", "tags": "01111010111010101101110001110011001101001000010100111111110111100010000121221121212121122221121111212221221111211112212212112222221221121211212111111111111", "positions_angstrom": [[6.169, 8.598, 8.448], [0.243, 10.152, 12.234], [9.986, 3.21, 9.486], [9.493, 10.019, 11.092], [9.463, 0.609, 16.24], [3.147, 6.063, 6.688], [3.0, 3.021, 15.512], [7.966, 6.501, 5.945], [5.451, 8.033, 9.773], [0.467, 0.288, 13.757], [8.529, 9.863, 16.688], [3.481, 0.656, 8.108], [1.747, 5.909, 18.648], [1.668, 5.991, 7.379], [7.569, 7.678, 17.734], [1.436, 3.488, 6.079], [1.356, 7.246, 11.411], [0.94, 3.094, 12.751], [7.749, 8.847, 8.639], [0.743, 1.87, 13.791], [5.385, 1.177, 10.119], [2.288, 4.937, 10.712], [9.06, 3.06, 6.425], [9.16, 4.525, 7.07], [2.323, 1.757, 8.296], [9.434, 4.094, 10.711], [5.052, 3.589, 17.808], [1.259, 6.126, 10.32], [2.502, 4.258, 5.066], [5.231, 5.897, 5.288], [8.68, 7.771, 9.428], [7.846, 3.768, 10.807], [0.892, 1.212, 8.818], [1.892, 6.64, 8.858], [6.19, 7.399, 11.063], [0.702, 7.009, 15.804], [6.396, 6.218, 6.432], [5.023, 4.84, 12.457], [6.425, 4.864, 7.37], [9.197, 1.808, 7.458], [7.86, 5.625, 15.062], [5.918, 7.503, 7.288], [6.14, 3.351, 6.793], [2.119, 2.193, 6.744], [5.834, 2.175, 7.862], [3.013, 2.875, 9.254], [3.899, 4.96, 5.716], [8.154, 10.076, 11.94], [10.445, 3.09, 5.485], [4.702, 3.563, 6.044], [4.094, 5.345, 13.651], [3.473, 9.43, 11.756], [10.21, 5.514, 10.421], [1.985, 2.535, 11.642], [5.502, 6.008, 11.476], [2.928, 3.487, 10.73], [4.395, 3.648, 11.457], [9.21, 0.777, 10.073], [7.493, 2.953, 5.91], [2.143, 7.079, 14.795], [5.528, 0.365, 12.992], [9.789, 8.691, 10.202], [10.005, 3.48, 12.129], [9.209, 6.753, 8.276], [0.376, 6.528, 6.458], [5.028, 0.92, 8.527], [7.735, 7.113, 10.605], [9.854, 1.72, 8.941], [5.696, 10.062, 8.027], [9.309, 6.097, 6.828], [1.32, 4.409, 7.439], [4.735, 9.462, 12.714], [7.679, 9.952, 21.009], [4.17, 7.592, 17.038], [2.425, 2.217, 22.774], [5.929, 3.588, 21.299], [8.674, 2.041, 16.439], [9.503, 8.845, 19.246], [4.181, 6.172, 22.402], [1.498, 4.367, 13.527], [2.428, 3.587, 21.302], [3.866, 6.643, 18.7], [9.428, 8.839, 21.302], [5.725, 6.171, 19.206], [5.931, 5.027, 22.825], [7.702, 9.664, 18.537], [0.639, 7.65, 18.741], [7.677, 7.427, 20.818], [0.681, 6.174, 22.402], [0.676, 7.426, 20.817], [9.428, 7.468, 22.775], [4.091, 4.854, 17.581], [2.665, 4.884, 14.944], [5.93, 10.277, 22.825], [2.474, 1.737, 16.837], [4.101, 2.258, 17.978], [9.598, 3.234, 19.206], [8.967, 0.845, 18.789], [2.426, 7.467, 22.777], [10.066, 7.592, 14.782], [2.428, 8.838, 21.303], [7.68, 6.173, 22.401], [4.173, 7.426, 20.818], [5.747, 9.215, 19.228], [0.679, 0.924, 22.4], [0.678, 9.951, 21.011], [0.383, 1.501, 18.911], [1.383, 8.212, 16.807], [9.57, 0.198, 14.626], [9.673, 6.019, 19.393], [0.675, 2.175, 20.815], [7.084, 8.475, 14.85], [2.287, 0.81, 18.911], [10.513, 4.83, 17.994], [7.651, 6.11, 18.943], [9.428, 10.277, 22.825], [4.172, 2.175, 20.816], [3.166, 8.741, 15.875], [0.68, 4.703, 21.012], [2.429, 10.276, 22.826], [0.477, 0.762, 16.842], [5.926, 2.218, 22.771], [1.217, 3.039, 17.862], [7.746, 2.525, 18.32], [2.431, 5.025, 22.827], [4.179, 0.924, 22.4], [9.426, 2.218, 22.771], [4.179, 4.702, 21.012], [5.926, 7.468, 22.773], [9.429, 3.589, 21.299], [6.051, 3.525, 19.146], [7.679, 0.925, 22.398], [4.178, 9.951, 21.012], [8.276, 4.6, 17.69], [6.413, 0.892, 18.333], [5.928, 8.839, 21.301], [4.408, 0.303, 18.79], [7.674, 2.178, 20.815], [3.663, -0.043, 16.886], [8.305, 7.419, 15.788], [9.43, 5.027, 22.825], [6.186, 3.228, 16.688], [7.68, 4.704, 21.009], [2.504, 8.438, 19.247], [1.645, 9.949, 14.441], [7.507, 3.644, 14.91], [7.415, 10.201, 13.838], [5.974, 8.45, 12.279], [7.615, 1.92, 13.628], [2.055, 8.405, 12.864], [6.228, 3.968, 13.093], [10.033, 6.781, 17.121], [4.114, 8.854, 14.125], [6.569, 2.121, 11.62], [0.982, 5.32, 16.071]]}, "run_times": ["melt and quench of 2 cells with the learned potential PET-MAD, 64 runs (155 atoms): 1,972 to 4,486 s each on 4 vCPUs (AMD EPYC, Intel Xeon).", "r²SCAN relaxation in VASP, 128 runs (155 atoms): 1,279 to 12,850 s each on 16 vCPUs (AMD EPYC, Intel Xeon).", "HSE06 single point in VASP, 4 runs (155 atoms): 1,274 to 2,523 s each on 16 vCPUs (AMD EPYC, Intel Xeon)."]}